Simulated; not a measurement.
{"formula": "Mn3Ge", "space_group": "P6_3/mmc", "property": "relaxed structure and ground state", "method": {"name": "revPBE", "program": "dft", "in_general": "The crystal is relaxed with density functional theory in a plane-wave PAW code, using revPBE, a GGA functional, with spin. DFT starts from a learned potential's guess (PET-MAD or PET-OMat) where that lies near the starting structure, and from the starting structure too where the guess goes far. A few collinear magnetic orders are tried wherever a moment survives, and the relaxation keeps the starting symmetry unless such an order lowers it. All this is at 0 K, for perfectly ordered crystals, without zero-point energy, spin–orbit coupling, a Hubbard U or long-range dispersion forces.", "caveats": ["Real crystals have a little extra Mn on the Ge sites. This is the ideal Mn₃Ge."]}, "values": {"volume_Å3_per_atom": 12.44, "density_g_per_cm3": 7.92, "formation_energy_eV_per_atom": -0.09, "band_gap_eV": 0.0, "magnetic_order": "antiferromagnetic", "net_spin_moment_μB_per_formula_unit": 0.0, "largest_atomic_spin_moment_μB": 2.01}, "structure": {"cell": {"a": 5.191, "c": 4.266}, "sites": [["Mn", "6h", 0.8364, 0.6728, 0.25], ["Ge", "2c", "1/3", "2/3", 0.25]], "relaxed_in": "revPBE", "starting_structure": "a calculated one from the Materials Project", "before_relaxation": {"space_group": "P6_3/mmc", "cell": {"a": 5.178, "c": 4.178}, "sites": [["Mn", "6h", 0.8387, 0.6774, 0.25], ["Ge", "2c", "1/3", "2/3", 0.25]]}}, "notes_on_the_results": {"notes": ["Relaxed Mn₃Ge: space group P6_3/mmc, 8 atoms in the primitive cell, 12.44 Å³ per atom, 7.92 g/cm³", "Neighbours: Mn has 8 Mn (2 at 2.55, 4 at 2.59 and 2 at 2.64 Å) and 4 Ge (2 at 2.60 and 2 at 2.62 Å) [anticuboctahedron]. Ge has 12 Mn (6 at 2.60 and 6 at 2.62 Å) [anticuboctahedron]. The shortest Ge–Ge distance is 3.68 Å.", "Formation energy: −0.090 eV per atom, from α-Mn (space group I-43m, taken as ferrimagnetic, unlike the real metal) and Ge (space group Fd-3m).", "Magnetism: antiferromagnetic, with no net moment. Spins are parallel out to 2.55 Å, and opposed in all of the Mn–Mn pairs at 2.59 Å and in none at 2.64 Å. The spins form alternating (001) layers, 2.1 Å apart. The moments within atomic spheres, whose radii are about 0.4 of each atom's shortest bond and so grow with it, are Mn ±2.01 μB.", "This is the lowest state found from 20 collinear starts. On the structure relaxed from parallel spins, rougher runs with fewer k-points give the states these energies in meV per Mn, by the share of Mn–Mn pairs that are opposed: this order (none at 2.51 Å, all at 2.55 Å and none at 2.69 Å), −75; none at 2.51 Å, all at 2.55 Å and 2/3 at 2.69 Å, −54; 2/3 at 2.51 Å, 2/3 at 2.55 Å and 2/3 at 2.69 Å, −30; 1/3 at 2.51 Å, 2/3 at 2.55 Å and 1/3 at 2.69 Å, −26; parallel, 0. With each relaxed and with the full k-points, this state lies 80 meV per Mn below parallel spins. The list leaves out further states, from −17.1 up.", "Band gap (revPBE): none, so it is a metal. The density of states at the Fermi level, averaged over about 0.1 eV, is 0.68 per eV per atom."]}, "run_times": {"this_calculation": ["revPBE single point, 25 runs: from 6 s (8 atoms, 441 k-points, light settings) to 80 s (8 atoms, 441 k-points, spin-polarised, light settings) on 4 vCPUs, summing to 16 min.", "revPBE single point (16 atoms, 245 k-points, spin-polarised, light settings): 65 s on 16 vCPUs (Intel Xeon).", "revPBE relaxation, 2 runs (8 atoms, spin-polarised): 95 s (441 k-points, 5 steps) and 2.3 min (576 k-points, 7 steps) on 4 vCPUs (AMD EPYC).", "revPBE relaxation, 2 runs (spin-polarised): 31 s (8 atoms, 441 k-points, 7 steps) and 50 s (16 atoms, 180 k-points, 9 steps) on 16 vCPUs (AMD EPYC).", "revPBE single point with band energies (8 atoms, 1,200 k-points, bands at 209 k-points, spin-polarised): 44 s on 16 vCPUs (Intel Xeon).", "Together these used 2.2 vCPU-hours."]}}